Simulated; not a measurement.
{"formula": "InVF3", "space_group": "Pm-3m", "property": "magnetic ground state among collinear orders", "method": {"name": "r²SCAN+U (U = 1 eV on V)", "program": "dft", "known_error": "On oxides and halides with a U in our tests, it told rightly whether a magnet has a net moment or is an antiferromagnet in 158 of 184, missed measured ordered moments by 0.3 μB on average, and gave an order to 10 of 11 that really have none. Its competing phases and elements may have used any of our builds. Put on one zero, their energies agreed within 0.13 meV per atom in nine of ten, but about one magnetic run in fifty ended in another state."}, "notes": ["The moments are spins alone, and a site's is that within a sphere whose radius is about 0.4 of its atom's shortest bond.", "In our tests on five chlorides and bromides, the gap in r²SCAN with a U was up to 1.5 eV too narrow. We have tested no fluoride, whose gap may be several eV too narrow."], "caution": "Some of these results are doubtful; see the notes after them.", "structure": {"cell": {"a": 4.187}, "sites": [["In", "1a", 0, 0, 0], ["V", "1b", 0.5, 0.5, 0.5], ["F", "3c", 0, 0.5, 0.5]], "relaxed_in": "r²SCAN+U (U = 1 eV on V)", "starting_structure": "a calculated one from the Alexandria database"}, "values": {"magnetic_order": "antiferromagnetic", "kind_of_order_is_decided_in_this_method": true, "net_moment_μB_per_formula_unit": 0.0, "site_moments_μB": {"V": [2.27, -2.27]}, "list_of_orders": [{"order": "the ground state's order (spins opposed in all of the V–V pairs at 4.19 Å)", "energy_meV_per_magnetic_atom": -29}, {"order": "spins opposed in 2/3 of the V–V pairs at 4.19 Å", "energy_meV_per_magnetic_atom": -19.5}, {"order": "spins opposed in 1/3 of the V–V pairs at 4.19 Å", "energy_meV_per_magnetic_atom": -9.7}, {"order": "parallel spins", "energy_meV_per_magnetic_atom": 0}]}, "ground_state": {"method": "r²SCAN+U", "program": "dft", "energy_above_hull_meV_per_atom": 61}, "notes_on_the_results": {"notes": ["By their coarse meshes of k-points, the list's energies can be several meV off.", "Spins are opposed in all of the V–V pairs at 4.19 Å and in none at 5.92 Å. The spins form alternating (111) layers, 2.4 Å apart. The pairs that F bridges at over 140° are V–F–V at 4.19 Å (180°), all opposed.", "This is the lowest state found from five collinear starts. The list's distances and energies, per V, are from rougher runs with fewer k-points, on the structure relaxed from parallel spins. With the two compared states relaxed and with the full k-points, this state lies 30 meV per V below parallel spins. The list leaves out the state without moments, which lies at +3199."]}}